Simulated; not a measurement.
{"material": "MoRh₃ on 4H-SiC(0001)", "family": "contacts to silicon carbide", "design": {"semiconductor": "4H-SiC", "face": "(0001)", "contact": "MoRh3"}, "name": "MoRh₃ on 4H-SiC(0001)", "semiconductor": "4H-SiC", "semiconductor_face": "(0001)", "contact": "MoRh3", "contact_structure": "relaxed from COD 1523677", "contact_space_group": "P6_3/mmc", "spin": "none, so any magnetic order is left out", "terminating_element": null, "segregated_element": null, "method": "Periodic cells of alternating semiconductor and contact, each with two interfaces and its own orientation of the contact, which takes the strain. The learned potential PET-MAD chose each cell's endings and arrangement. Our DFT code then relaxed all but the semiconductor's middle in r²SCAN (PAW, 480 eV). A barrier joins r²SCAN's Fermi level to the bulk's HSE06 band edges through the electrostatic potential in that middle, with spin–orbit coupling in the valence edge. It is the named face's, and the interface energy is the mean of that face's and the opposite one's. The interface energy is against the bulk semiconductor and the strained contact, whose strain energy is the learned potential's, at the chemical potentials given, which are in the middle of any range that is left free, and against the pure element for any added atoms. That with no reservoir has each cell at the potentials that favour it least, of those that the two crystals allow. A relaxation has settled once its forces are under 0.12 eV/Å and the next step promises under 0.03 eV, or once they are under 0.35 eV/Å and two steps have gained under 0.03 eV.", "check_against_measurements": {"summary": "This method failed its comparison with measurements on such contacts. Against 8 published barriers of cleanly laid or reacted contacts on bare 6H-SiC, it was 0.39 eV off (root mean square), and 0.18 eV too high on average. Seven more, on oxygen-covered 3C-SiC, were 0.71 eV too low. Over all 15, the difference between two contacts was 0.51 eV off, which is worse than the 0.41 eV of predicting none, and had the right sign in only 12 of 23 pairs that differ by 0.2 eV or more. Most compounds, and interface energies, are unchecked. The calculated gaps are 0.11 to 0.14 eV under the measured ones in Hara's thesis (Kyoto University). So these values are this method's, and aren't known to be a real contact's.", "properties": {}}, "notes": ["with one cell, the barrier is that of the arrangement found, and another search could give a different one", "on this polar face the barrier is rough, as the potential's slope in the semiconductor's middle is followed in a straight line to the face", "every interface is clean and at 0 K; the search lets the outer 3 to 4 Å of each crystal mix, which for a reactive metal can take up most or all of the contact, as that may be only 11 Å thick", "the search is short and can miss the lowest arrangement, and the barriers have no image lowering or band bending", "the k-mesh is shifted to leave out the zone's centre, so states at a band's very edge aren't sampled; a negative barrier means that the Fermi level lies in the band, and its size is rough", "VASP supplied the band edges' small steps from the k-mesh to the true extrema, and the spin–orbit shift", "the search could add or remove outer atoms, so the element that meets the contact needn't be the one that usually ends this face"], "electron_barrier_eV": 1.98, "hole_barrier_eV": 1.16, "hse06_band_gap_eV": 3.14, "interface_energy_J_per_m2": 0.22, "interface_energy_with_no_reservoir_J_per_m2": 1.14, "values_are": "means over the cells", "cells_without_a_result": 0, "barrier_standard_error_eV": 0.27, "barrier_standard_error_is": "from the 0.27 eV by which such a contact's cells usually scatter", "chemical_potentials_against_the_elements_eV": {"Si": -0.36, "C": -0.36, "Mo": -0.52, "Rh": -0.17}, "cells": [{"contact_face": "(0001)", "contact_strains_percent": [-2.4, -2.4], "area_angstrom2": 24.6, "formula": "C24Mo4Rh18Si29", "electron_barrier_eV": 1.98, "hole_barrier_eV": 1.16, "interface_energy_J_per_m2": 0.22, "rough_electron_barrier_at_the_opposite_face_eV": 1.06, "k_mesh": [6, 6, 1], "largest_force_eV_per_angstrom": 0.072, "relaxation_settled": true, "thickest_mixed_layer_angstrom": 0.8, "contact_atoms": 22, "contact_atoms_over_3.6_angstrom_from_the_semiconductors": 9, "structure_from_the_learned_potential": {"lattice_angstrom": [[0.0, 5.327, 0.0], [-4.614, -2.664, 0.0], [0.001, 0.003, 35.476]], "species": ["Mo", "Rh", "Rh", "Rh", "Si", "Rh", "Rh", "Rh", "Si", "Si", "Si", "C", "C", "C", "Si", "Si", "Si", "C", "C", "C", "Si", "Si", "Si", "C", "C", "C", "Si", "Si", "Si", "C", "C", "C", "Si", "Si", "Si", "C", "C", "C", "Si", "Si", "Si", "C", "C", "C", "Si", "Si", "Si", "C", "C", "C", "Si", "Si", "Si", "C", "C", "C", "Si", "Si", "Si", "Rh", "Rh", "Rh", "Si", "Rh", "Rh", "Rh", "Mo", "Rh", "Mo", "Rh", "Rh", "Rh", "Rh", "Mo", "Rh"], "cartesian_positions_angstrom": [[-3.074, 0.002, -13.72], [-0.847, 3.987, -13.823], [-3.029, 2.603, -13.823], [-0.737, 1.405, -13.82], [-4.61, -2.665, -12.079], [0.0, 3.102, -11.317], [-2.686, 3.768, -11.314], [-1.921, 1.108, -11.314], [-4.596, -1.223, -9.739], [-1.26, -0.71, -9.737], [-3.374, 1.92, -9.739], [-3.082, 1.773, -7.875], [-1.536, -0.885, -7.874], [-4.61, -0.895, -7.874], [-3.071, 3.551, -7.244], [-1.542, 0.89, -7.244], [-4.615, 0.881, -7.244], [-1.54, 0.89, -5.353], [-3.072, -1.775, -5.353], [-4.613, 0.884, -5.354], [-4.613, -0.89, -4.721], [-1.536, 4.44, -4.721], [-3.076, 1.776, -4.721], [-4.614, -0.888, -2.836], [-1.538, 4.44, -2.836], [-3.076, 1.776, -2.836], [-3.076, 0.0, -2.205], [0.0, 0.0, -2.205], [-1.538, 2.664, -2.205], [-3.076, 0.0, -0.312], [0.0, 0.0, -0.312], [-1.538, 2.664, -0.312], [-4.614, -0.888, 0.312], [-1.538, 4.44, 0.312], [-3.076, 1.776, 0.312], [-4.614, -0.888, 2.199], [-1.538, 4.44, 2.199], [-3.076, 1.776, 2.199], [-1.538, 0.888, 2.83], [-3.076, -1.776, 2.83], [-4.614, 0.888, 2.83], [-1.538, 0.891, 4.723], [-3.074, -1.774, 4.723], [-4.613, 0.888, 4.723], [-4.612, -0.89, 5.353], [-1.535, 4.444, 5.353], [-3.079, 1.778, 5.353], [-3.082, 1.78, 7.238], [-4.611, -0.894, 7.238], [-1.533, 4.448, 7.237], [-1.537, 2.666, 7.857], [-3.076, 0.002, 7.872], [-4.614, 2.664, 7.903], [-1.538, 2.666, 9.722], [-3.076, 0.002, 9.759], [-4.615, 2.666, 9.83], [-3.038, 1.778, 10.434], [-0.018, 1.811, 10.435], [-1.557, 4.41, 10.435], [-2.562, 1.476, 12.738], [-4.599, -0.29, 12.74], [-2.053, -1.17, 12.742], [-4.607, 2.669, 13.001], [-3.919, 1.263, 15.034], [-3.743, -1.362, 15.031], [-1.558, 0.106, 15.034], [-1.535, 2.669, 14.988], [-0.746, 1.337, 17.235], [-3.073, 0.005, 17.275], [-0.777, 4.016, 17.236], [-3.083, 2.651, 17.236], [-3.831, -1.337, 19.483], [-1.534, 0.02, 19.483], [-1.536, 2.669, 19.372], [-3.856, 1.329, 19.483]]}, "structure_relaxed_in_r2scan": {"lattice_angstrom": [[0.0, 5.327, 0.0], [-4.614, -2.664, 0.0], [0.013, 0.001, 35.468]], "species": ["Mo", "Rh", "Rh", "Rh", "Si", "Rh", "Rh", "Rh", "Si", "Si", "Si", "C", "C", "C", "Si", "Si", "Si", "C", "C", "C", "Si", "Si", "Si", "C", "C", "C", "Si", "Si", "Si", "C", "C", "C", "Si", "Si", "Si", "C", "C", "C", "Si", "Si", "Si", "C", "C", "C", "Si", "Si", "Si", "C", "C", "C", "Si", "Si", "Si", "C", "C", "C", "Si", "Si", "Si", "Rh", "Rh", "Rh", "Si", "Rh", "Rh", "Rh", "Mo", "Rh", "Mo", "Rh", "Rh", "Rh", "Rh", "Mo", "Rh"], "cartesian_positions_angstrom": [[-3.089, -0.002, -13.734], [-0.835, 3.979, -13.822], [-3.03, 2.623, -13.84], [-0.76, 1.398, -13.836], [-4.608, -2.663, -12.103], [-0.007, 3.106, -11.297], [-2.684, 3.762, -11.296], [-1.913, 1.11, -11.294], [-4.578, -1.231, -9.736], [-1.254, -0.695, -9.735], [-3.383, 1.916, -9.736], [-3.082, 1.774, -7.872], [-1.532, -0.884, -7.872], [-4.608, -0.898, -7.872], [-3.071, 3.55, -7.241], [-1.539, 0.888, -7.241], [-4.613, 0.882, -7.241], [-1.538, 0.888, -5.349], [-3.071, -1.776, -5.349], [-4.612, 0.884, -5.349], [-4.612, -0.89, -4.72], [-1.536, 4.438, -4.72], [-3.074, 1.775, -4.72], [-4.614, -0.888, -2.836], [-1.538, 4.44, -2.836], [-3.076, 1.776, -2.836], [-3.076, 0.0, -2.205], [0.0, 0.0, -2.205], [-1.538, 2.664, -2.205], [-3.076, 0.0, -0.312], [0.0, 0.0, -0.312], [-1.538, 2.664, -0.312], [-4.614, -0.888, 0.312], [-1.538, 4.44, 0.312], [-3.076, 1.776, 0.312], [-4.614, -0.888, 2.199], [-1.538, 4.44, 2.199], [-3.076, 1.776, 2.199], [-1.538, 0.888, 2.83], [-3.076, -1.776, 2.83], [-4.614, 0.888, 2.83], [-1.539, 0.889, 4.72], [-3.074, -1.776, 4.721], [-4.615, 0.885, 4.72], [-4.612, -0.892, 5.351], [-1.536, 4.444, 5.35], [-3.081, 1.775, 5.35], [-3.083, 1.775, 7.234], [-4.611, -0.896, 7.234], [-1.535, 4.446, 7.234], [-1.538, 2.664, 7.846], [-3.077, -0.001, 7.868], [-4.614, 2.662, 7.898], [-1.539, 2.663, 9.706], [-3.075, -0.0, 9.769], [-4.614, 2.662, 9.822], [-3.038, 1.782, 10.424], [-0.026, 1.804, 10.418], [-1.551, 4.402, 10.423], [-2.563, 1.466, 12.739], [-4.597, -0.279, 12.728], [-2.062, -1.175, 12.738], [-4.612, 2.67, 12.976], [-3.914, 1.265, 15.047], [-3.759, -1.363, 15.028], [-1.566, 0.086, 15.042], [-1.529, 2.653, 14.898], [-0.753, 1.341, 17.223], [-3.083, 0.0, 17.247], [-0.783, 4.02, 17.228], [-3.082, 2.649, 17.225], [-3.828, -1.346, 19.464], [-1.544, 0.025, 19.473], [-1.534, 2.669, 19.342], [-3.862, 1.32, 19.464]]}}], "notes_on_the_results": {"notes": ["the search could add or remove atoms at the chemical potentials given, as if from a reservoir, and the interface energy includes what that gained; had the two crystals been their only source, with pure elements left over, the same cells would give 1.14 J/m², or less if those elements reacted in turn"]}, "run_times": ["structure search with the learned potential PET-MAD, 2 runs (75 to 162 atoms): 471 to 918 s each on 16 vCPUs (AMD EPYC).", "r²SCAN relaxation in our DFT code (75 atoms): 136 s on 16 vCPUs (AMD EPYC).", "r²SCAN single point in our DFT code (75 atoms): 268 s on 16 vCPUs (Intel Xeon)."]}